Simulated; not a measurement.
{"formula": "TlAgCuBr3", "space_group": "P2_1/m", "property": "band gap", "method": {"name": "HSE06, without phonons or spin–orbit coupling, but for the values that name the coupling", "program": "dft", "known_error": "In our tests on 80 compounds of Cu or Ag, HSE06 missed the measured gap by 0.35 eV on average, and was usually too narrow."}, "notes": ["HSE06's band edges were sought on its k-mesh, at points where the ground state's bands lie at or near their edges, and where its own levels pointed to a narrower gap. So a place that symmetry doesn't fix is usually taken from those bands, and is only rough.", "The change that spin–orbit coupling makes to the gap is from HSE06 made self-consistent with it.", "In our tests on five halides of Tl or Pb, HSE06's gap with the coupling was 0.4 to 1.0 eV narrower than the measured one.", "Coordinates of k are in the reciprocal axes of the conventional cell.", "The remaining notes are on the crystal's structure and ground state.", "r²SCAN binds monovalent Cu in halides too weakly against divalent Cu and the metal, by 0.3 to 0.5 eV for each Cu atom in our tests against measurement. So it makes the real CuCl, CuBr and CuI unstable, and halides with less Cu too stable."], "values": {"band_gap_eV": 3.18, "gap_type": "indirect, but nearly direct", "valence_top_at": "near k = (0.33, 0.1, 0.17)", "conduction_bottom_at": "zone-boundary point k = (0.5, 0, −0.5)", "least_direct_gap_eV": 3.2, "least_direct_gap_at": "zone-boundary point k = (0.5, 0, −0.5)", "band_gap_with_spin_orbit_eV": 3.05, "least_direct_gap_with_spin_orbit_eV": 3.07}, "structure": {"cell": {"a": 8.907, "b": 4.064, "c": 9.215, "beta": 104.71}, "sites": [["Tl", "2e", 0.1881, 0.25, 0.2283], ["Ag", "2e", 0.6439, 0.25, 0.1167], ["Cu", "2e", 0.0632, 0.25, 0.5805], ["Br", "2e", 0.1202, 0.25, 0.8584], ["Br", "2e", 0.5424, 0.25, 0.8065], ["Br", "2e", 0.7854, 0.25, 0.4649]], "relaxed_in": "r²SCAN+rVV10", "starting_structure": "a calculated one from the Alexandria database"}, "ground_state": {"method": "r²SCAN+rVV10", "program": "dft", "energy_above_hull_meV_per_atom": 29, "band_gap_eV": 2.07, "band_gap_with_spin_orbit_eV": 1.96, "magnetic_order": "none"}, "run_times": {"this_property": ["HSE06 single point with band energies, 2 runs (12 atoms): 14 s (12 k-points, bands at 2 k-points) and 39 s (30 k-points, bands at 7 k-points) on 16 vCPUs (Intel Xeon).", "HSE06+SOC single point with band energies (12 atoms, 12 k-points, bands at 2 k-points): 2.8 min on 16 vCPUs (Intel Xeon).", "Together these used 59 vCPU-minutes."]}}